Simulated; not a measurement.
{"formula": "Y4Co3Zn", "space_group": "Pmm2", "property": "altermagnetism and spin splitting", "method": {"name": "r²SCAN", "program": "dft", "known_error": "Its classing of a given order agreed with a second analysis for all 137 antiferromagnets in our tests, so it is as sure as the calculated order and structure."}, "notes": ["The remaining notes are on the crystal's structure and ground state.", "r²SCAN puts the magnetic metals Cr, Fe and Co too low in energy beside many of their compounds, so one that has been made can seem unstable, most of all where that element is among its competing phases.", "r²SCAN can give a metal moments that are too large, or that the real one lacks, and can choose the wrong order."], "structure": {"cell": {"a": 3.958, "b": 3.994, "c": 10.954}, "sites": [["Y", "1a", 0, 0, 0], ["Y", "1b", 0, 0.5, 0.5108], ["Y", "1c", 0.5, 0, 0.2975], ["Y", "1d", 0.5, 0.5, 0.7836], ["Co", "1a", 0, 0, 0.6981], ["Co", "1b", 0, 0.5, 0.2173], ["Co", "1c", 0.5, 0, 0.5977], ["Zn", "1d", 0.5, 0.5, 0.0807]], "relaxed_in": "r²SCAN", "starting_structure": "a calculated one from the Alexandria database"}, "values": {"is_altermagnet": false, "largest_spin_moment_within_a_sphere_μB": 1.59}, "ground_state": {"method": "r²SCAN", "program": "dft", "energy_above_hull_meV_per_atom": 66, "magnetic_order": "antiferromagnetic"}, "notes_on_the_results": {"notes": ["In the calculated order, spins are parallel out to 4.59 Å, and opposed in all of the Co2–Co3 pairs at 5.03 Å and in none of the Co1–Co1 pairs at 5.62 Å. An element's sites are numbered as they come in the structure. The real crystal's pattern can be another.", "It isn't an altermagnet, since a translation takes one spin's atoms to the other's, which makes the two spins' bands the same at every k-point. None of the orders that were searched is one."]}}